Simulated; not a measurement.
{"formula": "C18H24O2", "space_group": "P-1", "property": "effective masses", "method": {"name": "r²SCAN+rVV10 without spin–orbit coupling or phonons, as the bare bands' conductivity masses, averaged over each edge's carriers at 300 K", "program": "The DFT code and BoltzTraP2 26.3.1"}, "notes": ["A carrier's mass is the harmonic mean over directions.", "The distance to the next band is the least at one k-point, among the states within 0.1 eV of the edge.", "Coordinates of k are in the reciprocal axes of the conventional cell.", "The remaining notes are on the crystal's structure and ground state.", "In a crystal of molecules, the gap in r²SCAN+rVV10 was typically 35 to 45% narrower than by G₀W₀ in our tests."], "values": {"electron_mass_mₑ": 3.1, "electron_masses_by_direction_mₑ": {"at 8° from [110]": 1.7, "at 22° from [1−10]": 4.6, "at 18° from the normal to the ab plane": 7.0}, "electron_density_of_states_mass_mₑ": 3.1, "effective_density_of_conduction_states_at_300_K_per_cm3": 1.4e+20, "conduction_bottom_at": "zone-boundary point k = (0.5, 0.5, 0)", "distance_to_the_next_conduction_band_eV": 0.49, "hole_mass_mₑ": 3.3, "hole_masses_by_direction_mₑ": {"at 3° from a": 1.3, "at 21° from the normal to the ac plane": 9.4, "at 9° from the normal to the ab plane": 24}, "hole_density_of_states_mass_mₑ": 5.1, "effective_density_of_valence_states_at_300_K_per_cm3": 2.9e+20, "valence_top_at": "zone-boundary point k = (0.5, 0, 0)", "distance_to_the_next_valence_band_eV": 0.95}, "structure": {"cell": {"a": 6.794, "b": 7.845, "c": 8.055, "alpha": 70.3, "beta": 66.03, "gamma": 66.89}, "sites": [["C", "2i", 0.0447, 0.2967, 0.2579], ["C", "2i", 0.0544, 0.9897, 0.5634], ["C", "2i", 0.0573, 0.8345, 0.7168], ["C", "2i", 0.1531, 0.2805, 0.3811], ["C", "2i", 0.1591, 0.1291, 0.5312], ["C", "2i", 0.3294, 0.7254, 0.0756], ["C", "2i", 0.3616, 0.2396, 0.6324], ["C", "2i", 0.4384, 0.6689, 0.2259], ["C", "2i", 0.4549, 0.1853, 0.79], ["H", "2i", 0.0436, 0.4159, 0.1399], ["H", "2i", 0.1391, 0.8219, 0.8126], ["H", "2i", 0.194, 0.8593, 0.0857], ["H", "2i", 0.2317, 0.3865, 0.3566], ["H", "2i", 0.234, 0.3789, 0.6312], ["H", "2i", 0.2574, 0.6179, 0.0869], ["H", "2i", 0.3115, 0.6519, 0.3634], ["H", "2i", 0.3194, 0.1731, 0.9226], ["H", "2i", 0.4523, 0.7441, 0.9368], ["H", "2i", 0.4194, 0.9545, 0.2115], ["H", "2i", 0.4328, 0.4697, 0.7812], ["H", "2i", 0.4958, 0.2455, 0.498], ["O", "2i", 0.26, 0.1002, 0.6562]], "relaxed_in": "r²SCAN+rVV10", "starting_structure": "a measured one from the Crystallography Open Database"}, "ground_state": {"method": "r²SCAN+rVV10", "program": "dft", "energy_above_hull_meV_per_atom": 119, "magnetic_order": "none"}, "notes_on_the_results": {"notes": ["The remaining notes are on the crystal's structure and ground state.", "Its volume ends 7% smaller than in the measured structure from which it began. The calculation leaves out thermal and zero-point expansion."], "on_the_method": {"known_error": "We have no test on crystals of molecules or on bands as narrow as its electrons' and holes', whose masses depend strongly on the functional, and whose real carriers often hop as small polarons."}}, "run_times": {"this_property": ["r²SCAN+rVV10 single point with band energies, 5 runs (44 atoms, 36 k-points): from 11 s (bands at 76 k-points) to 24 s (bands at 320 k-points) on 16 vCPUs (AMD EPYC), summing to 93 s.", "BoltzTraP2, band interpolation and Boltzmann transport (44 atoms, 3 bands, 589 irreducible k-points): 6 s on 4 vCPUs (AMD EPYC).", "Together these used 25 vCPU-minutes."]}}